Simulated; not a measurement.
{"formula": "V5GeSi2", "space_group": "I4/mcm", "property": "plasma frequency and Fermi velocity", "method": {"name": "r²SCAN", "program": "The DFT code and BoltzTraP2 26.3.1", "known_error": "In our tests on 28 metals, its plasma frequencies missed the measured ones by 13% in the median and were mostly too high, most of all in the magnets Fe and FeSn, at 1.7 and 2.6 times the measured."}, "notes": ["BoltzTraP2 interpolated the bands from 1590 irreducible k-points. The sums over the Fermi surface are at 300 K, without spin–orbit coupling. The plasma frequency is Drude's, unscreened. All electrons are taken to have one mean free path λ, which isn't calculated. Correlations that make electrons heavier are left out."], "structure": {"cell": {"a": 6.197, "c": 11.032}, "sites": [["V", "4c", 0, 0, 0], ["V", "16l", 0.1642, 0.6642, 0.15], ["Ge", "4a", 0, 0, 0.25], ["Si", "8h", 0.367, 0.867, 0]], "relaxed_in": "r²SCAN", "starting_structure": "a calculated one from the Alexandria database"}, "values": {"plasma_frequency_eV": 2.97, "rms_fermi_velocity_1e5_m_per_s": 2.85, "resistivity_times_mean_free_path_1e-16_ohm_m2": 16.7, "lowest_plasma_frequency_eV": 2.85, "highest_plasma_frequency_eV": 3.02, "resistivity_times_mean_free_path_along_best_axis_1e-16_ohm_m2": 16.3, "resistivity_times_mean_free_path_along_worst_axis_1e-16_ohm_m2": 17.7}, "ground_state": {"method": "r²SCAN", "program": "dft", "energy_above_hull_meV_per_atom": 33, "magnetic_order": "none"}, "notes_on_the_results": {"notes": ["The plasma frequency is 3.02 eV in the ab plane and 2.85 along c, with a root mean square of 2.97. On their own k-mesh, these sums have 0.55 states per eV and atom at the Fermi level.", "The resistivity times λ is 16.3 × 10⁻¹⁶ Ω m² in the ab plane and 17.7 along c, with a harmonic mean of 16.7."]}, "run_times": {"this_property": ["r²SCAN single point with band energies, 10 runs (16 atoms, 200 k-points): from 9 s (bands at 50 k-points) to 37 s (bands at 795 k-points) on 16 vCPUs (AMD EPYC), summing to 3.9 min.", "BoltzTraP2, band interpolation and Boltzmann transport, 5 runs (16 atoms, 12 bands): from 3 s (50 irreducible k-points) to 18 s (1,590 irreducible k-points) on 4 vCPUs (AMD EPYC), summing to 36 s.", "Together these used 65 vCPU-minutes."]}}